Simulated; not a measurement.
{"formula": "NbVRh2", "space_group": "P4/mmm", "property": "magnetocrystalline anisotropy and orbital moments", "method": {"name": "r²SCAN with spin–orbit coupling, in the projected form, by second variation, summed by tetrahedra", "program": "dft", "known_error": "On 20 ferromagnetic metals in our tests, given their measured structures and orders, it had the measured easy direction for 16 and the anisotropy constant within a factor of two for 10, but another order can reverse its sign. r²SCAN has no unique form for spins that can tilt. On 60 random magnets with small cells, in the DFT code but with smearing, older PAW data and coarser k-meshes, the spin–orbit part in its multicollinear form, which we trust less, differed from the projected form's by a median of 21%, and had the other sign for 6. In the projected form, second variation came within 10% of self-consistent runs for 56 of the 58 of those that had both."}, "notes": ["The anisotropy is for 0 K, and includes the dipolar energy. We haven't tested the orbital moments against measurements.", "The remaining notes are on the crystal's structure and ground state.", "r²SCAN can give a metal moments that are too large, or that the real one lacks, and can choose the wrong order."], "caution": "The crystal's structure or ground state is in some doubt; see the notes after the results.", "structure": {"cell": {"a": 2.822, "c": 7.334}, "sites": [["Nb", "1a", 0, 0, 0], ["V", "1b", 0, 0, 0.5], ["Rh", "2h", 0.5, 0.5, 0.2741]], "relaxed_in": "r²SCAN", "starting_structure": "a calculated one from the Alexandria database"}, "values": {"anisotropy_constant_MJ_per_m3": 0.015, "anisotropy_energy_meV_per_magnetic_atom": 0.0055, "easy_axis": "a", "hard_axis": "c", "direction_is_clear_of_the_k_point_error": false, "orbital_moments_μB": {"spins along a": {"V": 0.002}, "spins along b": {"V": -0.003}}}, "ground_state": {"method": "r²SCAN", "program": "dft", "energy_above_hull_meV_per_atom": 11, "magnetic_order": "antiferromagnetic"}, "notes_on_the_results": {"notes": ["In the calculated order, spins are opposed in 1/4 of the V–V pairs at 2.82 Å and in half at 3.99 Å. The real crystal's pattern can be another.", "Spin–orbit coupling is added to the collinear state by second variation. In r²SCAN the spin moments within atomic spheres are V ±1.02 μB.", "The easiest direction comes out as a. Spins along b cost 0.0055 meV per magnetic atom more, and along c, the hardest, 0.0069. The barrier between the first two is K = 0.0150 MJ/m³, to within about 0.0097 from the k-points and how they are summed. K is too near its error, so which direction is easier isn't settled. The order has less symmetry than the crystal, and this is for the domain whose spins are reversed by the shortest step along b and kept by that along a.", "In meV per magnetic atom, the energy along b less that along a is made of −0.0078 from spin–orbit coupling in second variation with smearing, +0.0012 from removing the smearing and +0.0121 from the dipolar fields between the atoms (without a sample's shape). Half the change in each element's spin–orbit energy is Nb +0.0009, V −0.0028, Rh −0.0064. That splits what two elements cause together equally between them, and would add up to the first part if second order were exact.", "Orbital moments are means over a site's atoms, projected on orthogonalised (Löwdin) atomic orbitals, in second variation, and positive where parallel to the atom's spin.", "The dipolar part is summed over the spin density of the run without spin–orbit coupling. It leaves out each atom's field on itself, taking an atom to be all the points that lie nearest to it. With touching spheres as the atoms, it would be +0.0124 meV per magnetic atom, in place of +0.0121.", "In its projected form, r²SCAN sees the spin density only along the direction that is being tested, so a tilt of the spins away from that direction has no exchange field.", "The finest k-mesh has 1,600 points. The directions' energies are summed on it by tetrahedra, which have no smearing but converge more slowly with the k-mesh. The density, the spin and orbital moments and the elements' shares have a Gaussian smearing of 0.1 eV. The PAW data and the cutoff, of 495 eV, are the defaults of the DFT code.", "The remaining notes are on the crystal's structure and ground state.", "In its magnetic order, a distortion shifts atoms by up to 0.05 Å, which is averaged out in the structure that is given."]}, "run_times": {"this_property": ["r²SCAN single point (16 atoms, 200 k-points, spin-polarised): 43 s on 8 vCPUs (Intel Xeon).", "NumPy and SciPy, dipolar sum over the spin density: 7 s on 8 vCPUs (Intel Xeon).", "r²SCAN single point with force-theorem magnetic anisotropy, continued from the converged state (16 atoms, 200 k-points, 1,600-point k-mesh for the non-self-consistent bands, spin-polarised): 7.5 min on 8 vCPUs (Intel Xeon).", "Together these used 67 vCPU-minutes."]}}